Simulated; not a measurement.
{"formula": "LuTiSi", "space_group": "P4/nmm", "property": "surface energy and work function", "of": {"face": "(1 0 1)", "termination": "half a plane of Si, with Ti at 0.86 Å beneath it as cut"}, "method": {"name": "r²SCAN on a slab", "program": "dft", "known_error": "In our r²SCAN tests on four faces of Fe and Ni, work functions were 0.25 to 1.0 eV too low, and Fe's mean surface energy matched measurement; other magnets' are untested."}, "notes": ["The slab was started in the crystal's magnetic order, and no other was tried at the face.", "The surface stress is rough: in our test on one face of a metal, it went from 0.8 to 1.9 N/m with the mesh and the thickness.", "The moments are sizes, for each element's outermost atoms, however deep those lie. Each is within a sphere whose radius is about 0.4 of its atom's shortest bond, so a change in that bond at the face changes the value by that alone.", "The cut leaves half of one plane on each side, and a face that ends in a whole plane can have very different values.", "The slab is bare and stoichiometric. A learned potential (PET-OMat) chose its cut and starting positions, from which r²SCAN relaxed it. A reconstruction may have been missed, and no other thickness was tried.", "The remaining notes are on the crystal's structure and ground state.", "r²SCAN can give a metal moments that are too large, or that the real one lacks, and can choose the wrong order."], "structure": {"origin_choice": 2, "cell": {"a": 3.96, "c": 7.437}, "sites": [["Lu", "2c", 0.25, 0.25, 0.3481], ["Ti", "2a", 0.75, 0.25, 0], ["Si", "2c", 0.25, 0.25, 0.753]], "relaxed_in": "r²SCAN", "starting_structure": "a calculated one from the Materials Project", "slab": {"atoms": 18, "thickness_A": 10.5, "surface_cell": {"a": 3.96, "b": 8.43, "gamma": 90.0}}}, "values": {"surface_energy_J_per_m2": 1.92, "work_function_eV": 4.62, "tensile_surface_stress_averaged_over_directions_N_per_m": 1.0, "outer_atoms_move_out_from_slab_middle_A": {"Si": -0.15}, "moment_within_spheres_of_topmost_atoms_μB": {"Ti": 0.62}, "their_moment_within_spheres_in_the_crystal_μB": {"Ti": 0.65}}, "ground_state": {"method": "r²SCAN", "program": "dft", "energy_above_hull_meV_per_atom": 0, "magnetic_order": "ferromagnetic"}, "notes_on_the_results": {"notes": ["The cut breaks 18.0 Lu–Si (2.90 to 3.01 Å), 6.0 Lu–Lu (3.60 Å), 6.0 Lu–Ti (3.26 Å), 6.0 Ti–Si (2.70 Å) and 6.0 Ti–Ti (2.80 Å) bonds per nm², for the two new faces together.", "Another cut of this face gives 1.94 J/m², as the mean of its two sides."]}, "run_times": {"this_property": ["The learned potential PET-OMat, first guess at the structure, which DFT may not use (6 atoms): 10 s on 4 vCPUs (AMD EPYC).", "The learned potential PET-OMat, screening and relaxations of candidate slabs, 3 runs (at most 96 atoms): from 29 s (1 face) to 94 s (12 faces) on 16 vCPUs (AMD EPYC), summing to 2.6 min.", "r²SCAN relaxation in a fixed cell, 5 runs (spin-polarised, cell with vacuum): from 10 s (12 atoms, 100 k-points, 4 steps) to 2.8 min (18 atoms, 50 k-points, 5 steps) on 16 vCPUs, summing to 4.6 min.", "r²SCAN single point, 7 runs (spin-polarised): from 19 s (12 atoms, 196 k-points, cell with vacuum) to 3.2 min (18 atoms, 98 k-points, cell with vacuum) on 16 vCPUs, summing to 7.2 min.", "Together these used 3.9 vCPU-hours.", "These runs were for 4 cuts of its faces together."]}}